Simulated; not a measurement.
{"formula": "Ra2PtPuO6", "space_group": "Fm-3m", "property": "effective masses", "method": {"name": "r²SCAN without spin–orbit coupling or phonons, as the bare bands' conductivity masses, averaged over each edge's carriers at 300 K", "program": "The DFT code and BoltzTraP2 26.3.1"}, "notes": ["The distance to the next band is the least at one k-point, among the states within 0.1 eV of the edge.", "The masses are averaged over magnetic domains.", "The moments are held in their order, which a real crystal may have lost at 300 K. Another order, even of nearly the same energy, can halve or double a heavy mass.", "In reality an actinide's 5f bands are much changed by spin–orbit coupling and by correlation, which are left out, so the figures for any edge that is made of them are only a rough guide.", "The remaining notes are on the crystal's structure and ground state.", "Nearly all the compounds of Ra from which the hull is built are copies of like elements' compounds, so a missing competing phase is likelier than usual.", "A partly filled 5f shell has several states in r²SCAN, and a calculation can end in one that is up to 0.1 eV per atom above the lowest, with another gap and another ranking of the magnetic orders.", "r²SCAN puts the filled 5f levels of plutonium too high and the empty ones too low, so the real gap may be much wider than r²SCAN's, as it was by 1.5 to 2 eV in our tests of three dioxides.", "r²SCAN can choose the wrong magnetic order, or give one to a crystal that really has none."], "caution": "Some of these results are doubtful; see the notes after them.", "values": {"electron_mass_mₑ": 14, "electron_density_of_states_mass_mₑ": 16, "effective_density_of_conduction_states_at_300_K_per_cm3": 1.6e+21, "distance_to_the_next_conduction_band_of_its_spin_eV": 0.19, "hole_mass_mₑ": 8.3, "hole_density_of_states_mass_mₑ": 14, "effective_density_of_valence_states_at_300_K_per_cm3": 1.3e+21, "distance_to_the_next_valence_band_of_its_spin_eV": 0.0}, "structure": {"cell": {"a": 8.499}, "sites": [["Ra", "8c", 0.25, 0.25, 0.25], ["Pt", "4a", 0, 0, 0], ["Pu", "4b", 0.5, 0.5, 0.5], ["O", "24e", 0.24, 0, 0]], "relaxed_in": "r²SCAN", "starting_structure": "a guess, made by putting other elements into another crystal's structure, with its cell estimated from like compounds, by learned potentials and a fit to DFT's volumes"}, "ground_state": {"method": "r²SCAN", "program": "dft", "energy_above_hull_meV_per_atom": 0, "magnetic_order": "antiferromagnetic", "kind_of_order_is_decided_in_this_method": false}, "notes_on_the_results": {"notes": ["Two bands of one spin meet at the valence top, to within 5 meV.", "The gap of these bands, 1.10 eV, is well under HSE06's, 2.71, so their edges may be other states than the real ones, or have other shapes.", "The magnetic cell is twice as large as the crystal's primitive cell. That folds the bands, so the next band can be the same one, brought from another wavevector.", "The remaining notes are on the crystal's structure and ground state.", "The ground state's moments on plutonium are the spins alone, without the orbital moments that spin–orbit coupling brings. The real moments on plutonium, and their order, may be quite different, or they may vanish.", "In its magnetic order, a distortion shifts atoms by up to 0.02 Å, which is averaged out in the structure that is given.", "Its orders lie further apart than couplings of spins could put them, mostly by their fillings of the 5f orbitals, so the order is in doubt."], "on_the_method": {"known_error": "We have no test on magnets or on bands as narrow as its electrons' and holes', whose masses depend strongly on the functional, and whose real carriers often hop as small polarons."}}, "run_times": {"this_property": ["r²SCAN single point with band energies, 5 runs (20 atoms, 108 k-points, spin-polarised): from 9 s (bands at 1 k-point) to 2.4 min (bands at 320 k-points) on 16 vCPUs, summing to 5.4 min.", "BoltzTraP2, band interpolation and Boltzmann transport (20 atoms, 18 bands, 159 irreducible k-points): 7 s on 4 vCPUs (Intel Xeon).", "Together these used 86 vCPU-minutes."]}}